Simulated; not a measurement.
{"formula": "GdYO3", "space_group": "Pnma", "property": "surface energy and band edges", "of": {"face": "(0 1 2)", "termination": "YO, with O at 0.37 Å beneath it as cut"}, "method": {"name": "r²SCAN on a slab, with HSE06 for the band edges that are marked so", "program": "dft", "known_error": "Magnets with a gap are untested, and on ten faces of other crystals ionisation energies were on average 0.8 eV too low in r²SCAN and 0.4 eV off in HSE06, and up to 1.7 and 1.1 too low."}, "notes": ["The slab was started in the crystal's magnetic order, and no other was tried at the face.", "The band edges are the crystal's own, and leave out the face's states in the gap.", "The moments are sizes, for each element's outermost atoms, however deep those lie. Each is within a sphere whose radius is about 0.4 of its atom's shortest bond, so a change in that bond at the face changes the value by that alone.", "The cut breaks 9.3 Gd–O (2.24 to 2.41 Å) and 9.3 Y–O (2.21 to 2.65 Å) bonds per nm², for the two new faces together.", "The slab's atoms weren't shaken in DFT, so any distortion that orders the orbitals at the face may have been missed. In our tests with a U on six faces whose ions have a choice of orbitals, shaking lowered two surface energies, by 12 and 23%.", "The remaining notes are on the crystal's structure and ground state.", "The gap in r²SCAN is typically 20 to 30% too narrow, by our tests.", "r²SCAN can choose the wrong magnetic order, or give one to a crystal that really has none."], "caution": "Some of these results are doubtful; see the notes after them.", "values": {"surface_energy_J_per_m2": null, "ionisation_energy_eV": 4.94, "electron_affinity_eV": 0.23, "ionisation_energy_hse06_eV": 5.71, "electron_affinity_hse06_eV": 0.0, "gap_at_face_eV": 2.24, "filled_surface_states_above_valence_top_eV": 0.78, "empty_surface_states_below_conduction_bottom_eV": 1.7, "tensile_surface_stress_averaged_over_directions_N_per_m": 0.1, "outer_atoms_move_out_from_slab_middle_A": {"Y": -0.32, "O": -0.04}, "moment_within_spheres_of_topmost_atoms_μB": {"Gd": 6.76}, "their_moment_within_spheres_in_the_crystal_μB": {"Gd": 6.82}}, "structure": {"cell": {"a": 5.936, "b": 8.649, "c": 5.686}, "sites": [["Y", "4c", 0.0511, 0.25, 0.4764], ["Gd", "4a", 0, 0, 0], ["O", "4c", 0.4067, 0.25, 0.6604], ["O", "8d", 0.1904, 0.588, 0.6875]], "relaxed_in": "r²SCAN", "starting_structure": "a guess, made by putting other elements into a known structure and scaling its cell", "slab": {"atoms": 120, "thickness_A": 16.2, "surface_cell": {"a": 5.94, "b": 18.21, "gamma": 90.0}}}, "ground_state": {"method": "r²SCAN", "program": "dft", "energy_above_hull_meV_per_atom": 132, "magnetic_order": "antiferromagnetic"}, "notes_on_the_results": {"notes": ["Relaxed in a learned potential, the crystal would itself distort in this face's cell. That may have lowered the surface energy by up to 0.25 J/m², so it isn't given as a value. The slab's free planes may have distorted too, so its other values are less sure.", "Relaxing forms new Gd–O bonds of 2.20 Å in place of severed ones.", "It moves O atoms by up to 1.4 Å, so the values are of a face that has rearranged, and may no longer end as it was cut.", "The surface energy isn't converged with thickness, or else the two slabs' spins or orbitals are in different states: a thinner slab gives 1.61 J/m².", "The surface stress isn't converged with thickness: a thinner slab gives 0.6 N/m.", "The slab is bare and stoichiometric. A learned potential (PET-OMat, with Tb for Gd) chose its cut, and r²SCAN relaxed it from the crystal's own positions, with its middle held. A reconstruction may have been missed.", "Another cut of this face, which the learned potential puts about as low or lower, wasn't calculated to the end or failed a check.", "The remaining notes are on the crystal's structure and ground state.", "Another structure of this formula, one built by analogy with a form of GdErO₃, in space group C2, lies 128 meV per atom below the crystal."]}, "run_times": {"this_property": ["The learned potential PET-OMat, first guess at the structure, which DFT may not use (20 atoms): 8 s on 4 vCPUs (AMD EPYC).", "The learned potential PET-OMat, screening and relaxations of candidate slabs, 2 runs (at most 96 atoms): 99 s (1 face) and 7.7 min (12 faces) on 16 vCPUs (AMD EPYC).", "r²SCAN single point, 7 runs (spin-polarised): from 23 s (20 atoms, 72 k-points) to 8.3 min (120 atoms, 8 k-points, cell with vacuum) on 16 vCPUs, summing to 24 min.", "r²SCAN single point, 2 runs (120 atoms, 30 k-points, spin-polarised, cell with vacuum): 12 to 18 min each on 32 vCPUs (AMD EPYC).", "r²SCAN relaxation in a fixed cell, 2 runs (3 k-points, spin-polarised, cell with vacuum): 2.8 min (120 atoms, 9 steps) and 3.2 min (80 atoms, 17 steps) on 16 vCPUs.", "r²SCAN single point with band energies (120 atoms, 8 k-points, bands at 13 k-points, spin-polarised, cell with vacuum): 8.5 min on 16 vCPUs (AMD EPYC).", "r²SCAN single point with band energies (20 atoms, 24 k-points, bands at 1 k-point, spin-polarised): 23 s on 4 vCPUs (AMD EPYC).", "HSE06 single point with band energies (20 atoms, 24 k-points, bands at 4 k-points, spin-polarised): 59 s on 16 vCPUs (AMD EPYC).", "HSE06 single point (80 atoms, 3 k-points, spin-polarised, cell with vacuum): 7.6 min on 16 vCPUs (AMD EPYC).", "Together these used 31 vCPU-hours.", "These runs were for 3 cuts of its faces together."]}}